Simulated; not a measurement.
{"guest": "O", "face": "PtSi(011)", "about": "O on the face and between the atoms under it. That bears on whether it gathers at the face of a growing film of PtSi, or is buried in it. The face was cut from the crystal with a = 5.66, b = 3.63, c = 5.97 Å, with Si outermost.", "coverage": "8 O atoms in the cell, or 10.1 on each nm². One goes under the face while the others stay on their sites.", "method": "Plane-wave PAW DFT in VASP 6.6.1, with its usual datasets at 450 eV. rev-vdW-DF2 made the structures, from the proposals of the learned potential PET-MAD. RPBE, BEEF-vdW and r²SCAN+rVV10 are single points on those, with all lengths scaled to each one's own lattice. The face is an ideal one, in a small cell with no other defect, and energies are electronic unless they say otherwise. The slab is Pt32Si32, 11.3 Å thick with its lowest 20 atoms held, in a cell of 0.79 nm² by 24.9 Å. Its k-mesh is 3×3 for structures and 4×4 shifted for energies, which are extrapolated from a Gaussian smearing of 0.2 eV, and have a dipole correction. The slab's runs have no spin, and each state was tested for a magnet from one start in rev-vdW-DF2. As the clean slab relaxed, an atom moved by 0.34 Å from the ideal cut. Against rev-vdW-DF2's, lengths are +0.7% in RPBE, +0.5% in BEEF-vdW, -0.5% in r²SCAN+rVV10. A depth is measured from the surface that a ball of radius 4 Å traces as it rolls over the film's nuclei. An atom is on the face where that is negative, shallow down to 2.37 Å, and deep from there to 4.73 Å.", "search": "PET-MAD relaxed 64 layers on the lone atom's sites, and DFT 2 of them. The layer is the lowest whose atoms all stay apart and on the face. The atom that goes under is PET-MAD's most weakly bound, among those whose removal moves no other by over 0.9 Å, if there are any. PET-MAD relaxed 480 starts of that atom, on the face and under it, and found 6 minima that leave the other atoms on their sites. DFT relaxed the lowest few of each zone. A zone's state is the lowest that ended there. Any structure in which whole planes of the film had slid was set aside, even if lower, since these values are for the unfaulted film. PET-MAD then tried 96 bands between near minima, and 48 pushes of the atom. A top is the highest saddle that DFT converged on the lowest route that was found between two states, and was followed down on both sides. A route may begin at any site on the face whose depth is less than −0.8 Å, since moves along the face are taken to be easier. A lower state or route may exist, and a hop this near the face needn't have the bulk's barrier. Last, as a test, each buried state with a film atom over 0.6 Å off its clean site was shaken at random, by about 0.08 Å an atom, and relaxed again. One such shake can miss an unstable state.", "known_errors": ["Our check against measurements, mostly quoted ones, had only lone atoms in pure metals, with no halogen and only two on a lattice site. It added the interstitials' zero-point energies. For the deepest H's energy against the enthalpy of solution in the bulk, in 14 cases (H), rev-vdW-DF2 was off by a mean 0.11 eV (24% of their mean size), and by 21% in the changes between them, which met our mark. The first figure is 42% in RPBE, 52% in BEEF-vdW and 23% in r²SCAN+rVV10. For the face's state against the deepest, beside the enthalpy of segregation, in 15 cases (C, S, Si and H), rev-vdW-DF2 was off by a mean 0.29 eV (23% of their mean size), and by 56% in the changes between them, which missed our mark. The first figure is 25% in RPBE, 25% in BEEF-vdW and 30% in r²SCAN+rVV10. Those on a lattice site were off by 0.70 eV (50%) and 0.75 eV (79%), against measurements that we had marked beforehand as weak.", "For the barriers against measured ones, most of which are of diffusion in the bulk and were set beside the inner hop's, in 15 cases (C, H, N and O), rev-vdW-DF2 was off by a mean 0.24 eV (18% of their mean size), and by 34% in the changes between them, which missed our mark. The first figure is 17% in RPBE, 19% in BEEF-vdW and 19% in r²SCAN+rVV10.", "In random samples, the differences between a case's states and tops moved by a mean 0.01 eV (1% of their mean size) and at most 0.10 eV, in 174 cases, with two more k-points each way in rev-vdW-DF2. Lone atoms' formation energies then moved by a mean 0.01 eV (1% of their mean size) and at most 0.14 eV, in 171 cases. The Bader charges' grid wasn't tested.", "Our DFT code, a second code with its own datasets, differed on the energies between states and tops by a mean 0.02 eV (1% of their mean size) and at most 0.14 eV, in 122 cases, and in r²SCAN+rVV10 by a mean 0.02 eV (1% of their mean size) and at most 0.15 eV, in 122 cases. It didn't repeat the formation energies.", "On lattice sites, a larger slab moved those differences in rev-vdW-DF2 by a mean 0.11 eV (13% of their mean size) and at most 0.53 eV, in 18 cases, and the formation energies by a mean 0.09 eV (5% of their mean size) and at most 0.59 eV, in 20 cases.", "Between the atoms, a larger slab moved those differences in rev-vdW-DF2 by a mean 0.08 eV (4% of their mean size) and at most 0.37 eV, in 9 cases, and the formation energies by a mean 0.05 eV (4% of their mean size) and at most 0.20 eV, in 9 cases.", "With three times the starts, on the same potential, 1 of 119 states and 1 of 15 tops were new or over 0.05 eV lower."], "states": {"on the face": {"mean_formation_energy_eV": {"from": "H2O less H2, in the gas", "rev-vdW-DF2": 0.24, "RPBE": 0.57, "BEEF-vdW": 0.26, "r²SCAN+rVV10": 0.2, "range": "0.37 eV, 117% of their mean size", "signs": "agree"}, "in_rev-vdW-DF2": {"depth_Å": -1.44, "height_over_the_clean_face's_outermost_atoms_Å": 1.14, "nearest_neighbours_Å": {"Si": [1.58]}, "nearest_other_guest_Å": 2.79, "bader_charge_e": -1.28, "largest_move_of_a_film_atom_Å": 0.65, "strain_energy_of_the_film_without_its_guests_on_the_structures_mesh_eV": 4.25, "wavenumbers_cm-1": "195 242 818", "it_and_its_neighbours_Å": "O 0.00 0.00 1.14; Si 0.12 -1.42 0.47; O -2.52 1.27 0.53; O 2.90 -3.13 0.53; O -1.08 -2.50 0.53; O 3.56 4.39 1.14; O 2.48 1.89 0.53; O 4.24 -0.31 1.14; O -1.18 4.08 1.14"}}, "shallow": {"energy_over_that_on_the_face_eV": {"rev-vdW-DF2": -0.37, "RPBE": -0.37, "BEEF-vdW": -0.29, "r²SCAN+rVV10": -0.41, "range": "0.12 eV, 33% of their mean size", "signs": "agree"}, "in_rev-vdW-DF2": {"depth_Å": 1.3, "height_over_the_clean_face's_outermost_atoms_Å": -1.49, "nearest_neighbours_Å": {"Si": [1.76, 1.76], "Pt": [2.14]}, "nearest_other_guest_Å": 2.88, "bader_charge_e": -1.47, "largest_move_of_a_film_atom_Å": 1.28, "strain_energy_of_the_film_without_its_guests_on_the_structures_mesh_eV": 4.71, "wavenumbers_cm-1": "311 493 604", "it_and_its_neighbours_Å": "O 0.00 0.00 -1.49; Si 0.19 1.23 -2.73; Si 0.20 -1.67 -2.02; Pt -1.52 0.11 0.01; O -1.06 -3.75 0.81; O 2.20 0.91 0.36; O -1.04 1.91 1.33; O -3.05 -0.31 1.29; O 4.10 -2.48 0.65; O 3.64 3.56 1.24; O 0.15 -0.84 1.27"}}, "deep": "No minimum was found that leaves the other atoms on their sites. DFT's starts there ended 1 with one of the film's atoms moved by over 1.5 Å. The lowest structure at that depth, with one of the film's atoms moved by over 1.5 Å, lies -3.76 eV from the state on the face, in rev-vdW-DF2 on the structures' mesh."}, "barriers": {"from the face to the shallow state": "Unknown, which doesn't show that it's high. The search with the potential found no route."}, "doubts": ["Some of these results are doubtful; see the notes after them."], "notes_on_the_results": {"doubts": ["The state on the face isn't the lowest that was found. A structure with one of the film's atoms moved by over 1.5 Å lies 11.70 eV lower, in rev-vdW-DF2 on the structures' mesh, and such structures weren't sought for themselves.", "The shallow state has one of the film's atoms 1.2 Å off its site, so its energy includes that rearrangement.", "The shallow state isn't the lowest that was found. A structure with one of the film's atoms moved by over 1.5 Å lies 6.56 eV lower, in rev-vdW-DF2 on the structures' mesh, and such structures weren't sought for themselves."]}, "run_times": ["rev-vdW-DF2 single points on a crystal at several volumes in VASP (8 atoms): 790 s on 16 vCPUs (AMD EPYC).", "RPBE single points on a crystal at several volumes in VASP (8 atoms): 208 s on 16 vCPUs (AMD EPYC).", "BEEF-vdW single points on a crystal at several volumes in VASP (8 atoms): 862 s on 16 vCPUs (AMD EPYC).", "r²SCAN+rVV10 single points on a crystal at several volumes in VASP (8 atoms): 845 s on 16 vCPUs (AMD EPYC).", "a search with the learned potential PET-MAD, 7 runs (64 to 72 atoms): 35 to 11,594 s each on 16 vCPUs (AMD EPYC, Intel Xeon).", "rev-vdW-DF2 relaxation of a slab in VASP, with the learned potential PET-MAD choosing the steps, 13 runs (64 to 72 atoms): 566 to 4,331 s each on 16 vCPUs (AMD EPYC, Intel Xeon).", "rev-vdW-DF2 single point on a slab in VASP, with Bader's charges by critic2, 4 runs (64 to 72 atoms): 338 to 581 s each on 16 vCPUs (AMD EPYC, Intel Xeon).", "RPBE, BEEF-vdW and r²SCAN+rVV10 single points on a slab in VASP, 3 runs (64 to 72 atoms): 1,404 to 3,446 s each on 16 vCPUs (AMD EPYC, Intel Xeon).", "rev-vdW-DF2 test for spin in VASP (64 atoms): 1,245 s on 16 vCPUs (AMD EPYC).", "rev-vdW-DF2 test for spin, force constants of a guest, and single point without it in VASP, 2 runs (72 atoms): 1,801 to 3,251 s each on 16 vCPUs (AMD EPYC).", "rev-vdW-DF2 relaxation of a molecule, and its single points in four functionals, in VASP, 2 runs (2 to 3 atoms): 132 to 209 s each on 16 vCPUs (AMD EPYC)."]}